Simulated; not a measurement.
{"material": "amorphous HfAl₂O₅", "defect": "S in place of Al", "method": "These results are calculated by density functional theory, in the hybrid HSE06 unless a key names another functional. The film is modelled by 6 periodic cells, with no surface, which were chosen from 8 for a low energy and a wide gap. First the learned potential PET-MAD-S 1.6 quenched them from the melt at about 70 K/ps, with springs to keep hot anions from pairing. r²SCAN then aged each by keeping whichever of over 100 local disturbances lowered it, and r²SCAN+rVV10 relaxed it to zero stress. Plain r²SCAN then relaxed its atoms once more. Each site is a random Al atom of a cell. The film only relaxes about the defect, and isn't melted or annealed with it, so an impurity that was there during growth may be bonded otherwise. Our plane-wave PAW DFT code relaxed each charge at fixed volume and spin, first in r²SCAN (500 eV) from distorted starts and from the neighbouring charges' structures, and then in HSE06 (450 eV) from the best of those, at the k-point (¼, ¼, ¼), with Γ too for the band edges. Spin–orbit coupling and zero-point motion are left out. Charged cells have Kumagai and Oba's correction, and vertical levels that of Gake et al., both in our own code, with the film's dielectric constants from perturbation theory in r²SCAN, at Γ in one to three of its cells.", "known_error": "In our tests, mostly on vacancies, H and main-group guests in oxides and nitrides, a site's thermodynamic level in HSE06 moved by 0.05 eV in VASP at the same structures (root mean square), by 0.2 in a cell four times as large, and by 0.2 with 60% more starts, which moved a mean of six sites by 0.1. Most hardly moved, and a few by 1 eV or more. Those starts moved HSE06's vertical levels by 0.4 eV, and formation energies in both HSE06 and r²SCAN by 0.2, apart from two sites in Si₃N₄. Where we compared them, HSE06's gaps of such cells lay from about 1.5 eV under measured ones (SiO₂ and AlN) to about 1 over (Nb₂O₅), so whether a level near an edge is in a real film's gap isn't settled.", "check_against_measurements": "In HSE06, eleven vertical levels in amorphous oxides were 0.9 eV from measured absorption, photoemission and detrapping energies (root mean square), which misses our bar of 0.6, though an absorption also has the attraction that these leave out. The error in a change was 1.2 eV, against 2.1 for predicting none. HSE06's thermodynamic levels in two silicate glasses failed against redox potentials in melts: under 80% of pairs were in order, and changes were worse than predicting none. A melt compensates each charge and these cells don't, and the errors follow the defect's charge, by about 1 eV for each unit.", "definitions": "A level is the Fermi level at which two relaxed charges are equal in energy, whatever barrier lies between them. A vertical level keeps the atoms of its first charge, and has no attraction between electron and hole. Each method's edges are its own highest filled and lowest empty levels of the same cell with nothing added. They can be tail states, and they and the film's own traps can lie on the miscoordinated atoms that a fast quench leaves. U is the level at which a charge gains an electron less that at which it loses one. It is given only at sites where every carrier is on or beside the defect, and the spin on the S changes in both steps with no bond between anions made or broken, so its mean needn't be the difference of the mean levels. A carrier counts as spread if under about half of it lies in a sphere of 15 atoms' volume. So small a cell can't hold a shallow, hydrogen-like state. A state with no unpaired electron is spin-restricted. Each method has its own state of each charge, which is the lowest that it found, except that one with a spread carrier has to be 0.7 eV lower to count, and one with a carrier trapped elsewhere 0.5 eV. Charges that weren't tried can be lower, as the film itself can trap further carriers. A bond is any contact within 0.45 Å of the covalent radii's sum that no third atom bridges at over 80°. Formation energies have the Fermi level at the method's own valence edge, and exchange atoms with orthorhombic S₈ and fcc Al. They leave out what the glass itself gained, where undoing the defect shows a gain. If the S held all the change, its formal valence would be the charge plus 3. An atom's spin or share is that in its Voronoi cell.", "charges_tried": ["+3", "+2", "+1", "0"], "site": "1 of 6", "place_angstrom": [5.75, 8.58, 8.24], "bonds_of_the_Al_that_was_there_in_r2scan": "O at 1.76, O at 1.83, O at 1.83, O at 1.87, O at 1.91 Å", "the_host_cells_atoms_by_number_of_bonds_in_r2scan": {"Al": {"4": 7, "5": 19, "6": 2}, "Hf": {"5": 1, "6": 4, "7": 8, "8": 1}, "O": {"2": 2, "3": 48, "4": 20}}, "structure_before_relaxing_made_from_the_r2scan_host": {"lattice_angstrom": [[10.701, 0.429, -0.087], [0.432, 10.55, 0.058], [-0.091, 0.06, 11.03]], "positions_angstrom": {"Al1": [8.18, 1.33, 3.96], "Al2": [1.84, 8.14, 5.42], "Al3": [6.03, 7.65, 1.26], "Al4": [7.5, 6.1, 3.25], "Al5": [4.05, 1.26, 1.24], "Al6": [1.04, 1.0, 4.58], "Al7": [5.02, 3.07, 10.17], "Al8": [5.67, 1.06, 7.17], "Al9": [3.54, 5.79, 11.49], "Al10": [9.41, 4.62, 0.32], "Al11": [4.93, 4.91, 3.36], "Al12": [7.87, 7.43, 9.69], "Al13": [9.04, 1.75, 6.68], "Al14": [6.92, 3.25, 7.72], "Al15": [3.57, 0.97, 8.9], "Al16": [7.53, 7.32, 6.59], "Al17": [1.52, 2.68, 6.97], "Al18": [4.56, 9.72, 5.93], "Al19": [3.55, 9.8, 3.42], "Al20": [8.38, 9.15, 2.15], "Al21": [6.75, 5.09, 10.49], "Al22": [5.56, 7.41, 4.66], "Al23": [1.27, 4.99, 5.55], "Al24": [7.17, 3.0, 2.05], "Al25": [10.53, 2.21, 2.16], "Al26": [9.54, 9.46, 4.95], "Al27": [5.02, 1.67, 4.08], "Hf28": [1.59, 10.29, 7.63], "Hf29": [3.28, 8.94, -0.15], "Hf30": [6.68, 10.73, 10.71], "Hf31": [8.6, 4.65, 5.59], "Hf32": [10.26, 10.85, 10.45], "Hf33": [10.01, 4.77, 8.39], "Hf34": [0.98, 8.99, 2.26], "Hf35": [10.34, 6.63, 2.71], "Hf36": [1.98, 3.88, 2.41], "Hf37": [4.54, 4.37, 6.23], "Hf38": [2.85, 7.07, 8.22], "Hf39": [10.35, 7.93, 7.48], "Hf40": [1.39, 2.87, 10.62], "Hf41": [0.49, 6.99, 10.68], "O42": [7.77, 4.12, 0.75], "O43": [2.21, -0.12, 9.38], "O44": [5.91, 6.91, 2.87], "O45": [2.28, 8.47, 3.8], "O46": [3.92, 5.57, 7.66], "O47": [8.78, 2.19, 2.43], "O48": [4.36, 7.45, 0.81], "O49": [1.09, 3.23, 8.57], "O50": [11.25, 6.41, 8.71], "O51": [6.91, 9.18, 9.52], "O52": [6.84, 9.27, 1.28], "O53": [7.34, 1.5, 7.35], "O54": [7.25, 6.62, 4.98], "O55": [9.96, 6.26, 0.68], "O56": [0.4, 1.39, 6.24], "O57": [4.9, 4.82, 10.82], "O58": [1.22, 8.4, 8.51], "O59": [2.63, 2.28, 1.32], "O60": [0.47, 9.01, 6.15], "O61": [5.11, 2.75, 7.21], "O62": [5.61, 2.14, 0.77], "O63": [2.95, 10.68, 4.95], "O64": [8.56, 2.8, 5.08], "O65": [6.7, 4.52, 6.45], "O66": [4.15, 0.7, 2.89], "O67": [4.6, 5.9, 4.83], "O68": [1.1, 2.42, 3.57], "O69": [1.18, 7.02, 1.69], "O70": [2.02, 4.62, 0.33], "O71": [8.42, 10.05, 3.61], "O72": [3.07, 8.68, 6.64], "O73": [6.48, 3.74, 9.33], "O74": [4.26, 8.16, 9.1], "O75": [5.04, 10.22, 7.71], "O76": [9.79, 9.53, 1.17], "O77": [8.03, 0.95, 10.65], "O78": [5.19, 0.65, 5.5], "O79": [3.66, 5.06, 2.17], "O80": [6.91, 6.78, 0.01], "O81": [4.58, 10.53, 11.15], "O82": [8.78, 3.42, 7.53], "O83": [1.17, 5.21, 3.82], "O84": [10.11, 3.74, 10.13], "O85": [3.32, 2.5, 9.88], "O86": [9.06, 6.25, 7.04], "O87": [5.36, 1.34, 9.22], "O88": [10.69, 4.52, 6.23], "O89": [0.11, 0.19, 3.27], "O90": [10.96, 1.52, 0.46], "O91": [6.58, 1.87, 3.36], "O92": [1.4, 6.61, 6.29], "O93": [8.47, 5.59, 9.7], "O94": [8.94, 0.54, 5.42], "O95": [8.76, 8.59, 6.32], "O96": [2.52, 6.86, 10.29], "O97": [2.85, 9.69, 1.76], "O98": [2.57, 1.3, 7.43], "O99": [10.47, 8.35, 3.78], "O100": [6.9, 7.16, 8.23], "O101": [4.43, 3.36, 4.22], "O102": [6.62, 4.52, 2.99], "O103": [9.51, 8.24, 9.44], "O104": [2.5, 3.84, 6.05], "O105": [8.4, 7.4, 2.43], "O106": [5.84, 8.25, 6.37], "O107": [10.1, 0.73, 8.36], "O108": [1.08, 8.97, 11.05], "O109": [10.76, 3.94, 1.51], "O110": [9.09, 5.32, 3.73], "O111": [4.79, 8.92, 4.29], "S112": [5.75, 8.58, 8.24]}}, "gap_in_hse06_ev": 5.98, "gap_in_r2scan_ev": 4.72, "levels": [{"charges": "+3/+2", "above_valence_edge_in_hse06_ev": 3.67, "below_conduction_edge_in_hse06_ev": 2.31, "above_valence_edge_in_r2scan_ev": 2.57}, {"charges": "+2/+1", "above_valence_edge_in_hse06_ev": 1.38, "below_conduction_edge_in_hse06_ev": 4.6, "above_valence_edge_in_r2scan_ev": 0.65}, {"charges": "+1/0", "above_valence_edge_in_hse06_ev": 4.39, "below_conduction_edge_in_hse06_ev": 1.59, "above_valence_edge_in_r2scan_ev": 3.2}, {"charges": "+3/+1", "above_valence_edge_in_hse06_ev": 2.52, "below_conduction_edge_in_hse06_ev": 3.46, "above_valence_edge_in_r2scan_ev": 1.61}], "vertical_levels": [{"from_charge": "+2", "to_charge": "+3", "above_valence_edge_in_hse06_ev": -0.24, "below_conduction_edge_in_hse06_ev": 6.22, "notes_on_hse06": ["Here it lies within the valence band."]}, {"from_charge": "+2", "to_charge": "+1", "above_valence_edge_in_hse06_ev": 3.47, "below_conduction_edge_in_hse06_ev": 2.51}, {"from_charge": "+1", "to_charge": "+2", "above_valence_edge_in_hse06_ev": -0.24, "below_conduction_edge_in_hse06_ev": 6.22, "notes_on_hse06": ["Here it lies within the valence band."]}, {"from_charge": "0", "to_charge": "+1", "above_valence_edge_in_hse06_ev": 0.69, "below_conduction_edge_in_hse06_ev": 5.29}], "u_by_charge_in_hse06_ev": {"+2": -2.29, "+1": 3.01}, "states_in_hse06": [{"charge": "+3", "unpaired_electrons": 0, "lowest_of_the_charges_tried_at_fermi_levels": "below 2.52 eV", "formation_energy_in_r2scan_ev": 2.35, "correction_included_in_hse06_ev": 1.22, "bonds_of_the_added_S": "O at 1.44, O at 1.45, O at 1.46, O at 1.49 Å", "other_minima": [{"uncorrected_energy_over_this_in_hse06_ev": 0.29, "unpaired_electrons": 0}], "unpaired_electrons_tried_in_either_method": [0], "starts": {"HSE06": 2, "r²SCAN": 7}, "largest_force_ev_per_angstrom": 0.033, "relaxed_positions_of_atoms_that_moved_over_0.15_angstrom": {"Al5": [3.91, 1.32, 1.42], "Al6": [0.61, 0.94, 4.67], "Al7": [4.93, 3.22, 10.23], "Al8": [5.77, 1.01, 7.27], "Al11": [4.87, 4.73, 3.36], "Al12": [8.48, 7.08, 10.29], "Al13": [9.09, 1.9, 6.5], "Al15": [3.53, 0.98, 9.18], "Al16": [7.6, 7.41, 6.4], "Al17": [1.72, 2.61, 7.06], "Al18": [4.88, 9.36, 5.97], "Al19": [3.38, 9.85, 3.6], "Al22": [5.5, 7.3, 4.47], "Al27": [5.04, 1.58, 4.22], "Hf28": [1.72, 10.22, 7.6], "Hf29": [3.3, 9.01, 0.06], "Hf30": [6.61, 10.98, 10.93], "Hf36": [1.87, 3.87, 2.54], "Hf38": [2.9, 7.01, 8.08], "Hf40": [1.36, 3.04, 10.61], "Hf41": [0.73, 6.94, 10.62], "O43": [2.59, -0.53, 9.23], "O46": [3.85, 5.39, 7.73], "O51": [6.35, 9.15, 9.93], "O53": [7.47, 1.44, 7.24], "O54": [7.44, 6.47, 4.86], "O55": [9.81, 6.3, 0.45], "O56": [0.4, 1.53, 6.44], "O61": [5.23, 2.69, 7.14], "O63": [2.48, 10.52, 5.08], "O64": [8.41, 2.82, 5.02], "O66": [3.99, 0.76, 3.07], "O68": [0.93, 2.39, 3.61], "O70": [1.98, 4.82, 0.24], "O72": [3.27, 8.63, 6.69], "O74": [4.81, 7.75, 8.81], "O75": [5.71, 9.67, 7.71], "O77": [7.97, 0.87, 10.46], "O78": [5.1, 0.49, 5.67], "O81": [4.44, 10.75, 11.21], "O87": [5.32, 1.09, 9.1], "O88": [10.56, 4.72, 6.16], "O89": [0.09, 0.17, 3.08], "O92": [1.6, 6.62, 6.3], "O93": [8.34, 5.5, 9.54], "O94": [9.46, 0.73, 5.13], "O95": [8.79, 8.73, 6.28], "O96": [2.75, 6.98, 10.19], "O98": [2.71, 1.24, 7.6], "O100": [7.16, 7.76, 8.26], "O103": [9.6, 8.26, 9.58], "O106": [5.94, 7.92, 6.07], "O107": [10.38, 0.55, 8.53], "O110": [9.08, 5.22, 3.5], "S112": [6.0, 8.55, 8.66]}}, {"charge": "+2", "unpaired_electrons": 1, "carriers": "on or beside the defect", "formation_energy_in_r2scan_ev": 4.92, "correction_included_in_hse06_ev": 0.55, "bonds_of_the_added_S": "O at 1.48, O at 1.48, O at 1.55, O at 2.09 Å", "atoms_with_most_spin": [{"atom": "S112", "spin": 0.37}, {"atom": "O75", "spin": 0.26, "from_the_added_atom_angstrom": 2.1, "bonds": "Al at 1.82, Al at 1.86, Al at 2.03, S at 2.09 Å"}, {"atom": "O100", "spin": 0.12, "from_the_added_atom_angstrom": 1.5, "bonds": "S at 1.55, Al at 1.92, Al at 2.18 Å"}], "unpaired_electrons_tried_in_either_method": [1], "starts": {"HSE06": 1, "r²SCAN": 20}, "largest_force_ev_per_angstrom": 0.022, "relaxed_positions_of_atoms_that_moved_over_0.15_angstrom": {"Al5": [3.94, 1.31, 1.33], "Al12": [8.35, 7.1, 10.15], "Al13": [9.0, 1.87, 6.5], "Al18": [4.75, 9.56, 6.0], "Al24": [7.26, 3.09, 2.14], "Hf29": [3.29, 9.0, 0.05], "Hf30": [6.62, 10.97, 10.95], "Hf41": [0.64, 7.01, 10.6], "O43": [2.46, -0.43, 9.29], "O51": [6.6, 9.24, 9.75], "O55": [9.78, 6.38, 0.43], "O63": [2.79, 10.64, 5.01], "O74": [4.75, 7.92, 8.96], "O81": [4.52, 10.59, 11.28], "O88": [10.58, 4.64, 6.18], "O93": [8.38, 5.41, 9.62], "O94": [9.07, 0.6, 5.33], "O96": [2.69, 6.97, 10.2], "O100": [7.09, 7.43, 8.4], "O106": [5.91, 8.11, 6.26], "O107": [10.31, 0.65, 8.56], "O109": [10.71, 4.12, 1.53], "S112": [6.04, 8.55, 8.56]}}, {"charge": "+1", "unpaired_electrons": 0, "carriers": "on or beside the defect", "lowest_of_the_charges_tried_at_fermi_levels": "above 2.52 eV and below 4.39 eV", "formation_energy_in_r2scan_ev": 5.57, "correction_included_in_hse06_ev": 0.14, "bonds_of_the_added_S": "O at 1.52, O at 1.54, O at 1.57 Å", "other_minima": [{"uncorrected_energy_over_this_in_hse06_ev": 0.25, "unpaired_electrons": 0}], "unpaired_electrons_tried_in_either_method": [0, 2], "starts": {"HSE06": 2, "r²SCAN": 19}, "largest_force_ev_per_angstrom": 0.03, "relaxed_positions_of_atoms_that_moved_over_0.15_angstrom": {"Al12": [8.31, 7.17, 10.11], "Al13": [8.95, 1.87, 6.5], "Al15": [3.6, 0.92, 8.76], "Al18": [4.75, 9.62, 5.96], "Al24": [7.32, 3.1, 2.17], "Hf29": [3.31, 9.02, 0.06], "Hf30": [6.63, 10.95, 10.99], "Hf38": [3.23, 7.31, 8.21], "Hf41": [0.66, 7.0, 10.6], "O43": [2.5, -0.45, 9.27], "O50": [11.11, 6.35, 8.77], "O51": [6.95, 9.14, 9.93], "O55": [9.8, 6.39, 0.46], "O58": [1.35, 8.23, 8.48], "O64": [8.39, 2.83, 5.03], "O70": [2.02, 4.76, 0.26], "O74": [4.96, 8.12, 9.07], "O75": [4.86, 10.45, 7.54], "O78": [5.39, 0.57, 5.38], "O81": [4.57, 10.54, 11.35], "O91": [6.6, 1.83, 3.2], "O93": [8.38, 5.43, 9.67], "O96": [2.74, 6.99, 10.22], "O98": [2.35, 1.34, 7.55], "O100": [7.2, 7.42, 8.43], "O106": [5.91, 8.13, 6.26], "O107": [10.29, 0.61, 8.58], "O109": [10.72, 4.12, 1.53], "S112": [6.31, 8.7, 8.62]}}, {"charge": "0", "unpaired_electrons": 1, "carriers": "on or beside the defect", "lowest_of_the_charges_tried_at_fermi_levels": "above 4.39 eV", "formation_energy_in_r2scan_ev": 8.77, "bonds_of_the_added_S": "O at 1.50, O at 1.58 Å", "atoms_with_most_spin": [{"atom": "S112", "spin": 0.55}, {"atom": "O74", "spin": 0.14, "from_the_added_atom_angstrom": 1.5, "bonds": "S at 1.50, Hf at 2.17, Hf at 2.78 Å"}, {"atom": "O75", "spin": 0.11, "from_the_added_atom_angstrom": 2.3, "bonds": "Al at 1.78, Al at 1.82, Al at 1.90 Å"}], "unpaired_electrons_tried_in_either_method": [1], "starts": {"HSE06": 2, "r²SCAN": 14}, "largest_force_ev_per_angstrom": 0.018, "relaxed_positions_of_atoms_that_moved_over_0.15_angstrom": {"Al12": [8.19, 7.5, 10.01], "Al13": [9.0, 1.89, 6.54], "Al18": [4.74, 9.56, 6.0], "Hf29": [3.25, 9.01, 0.0], "Hf30": [6.76, 10.75, 10.84], "Hf32": [9.95, 10.75, 10.56], "Hf41": [0.69, 6.87, 10.67], "O43": [2.41, -0.28, 9.34], "O50": [11.47, 6.32, 8.57], "O51": [8.08, 9.4, 10.16], "O52": [6.77, 9.29, 1.43], "O64": [8.42, 2.85, 5.07], "O72": [3.23, 8.52, 6.63], "O74": [4.62, 7.93, 8.95], "O75": [4.92, 10.37, 7.63], "O77": [7.95, 1.28, 10.97], "O78": [5.31, 0.56, 5.44], "O86": [8.94, 6.3, 7.13], "O88": [10.61, 4.65, 6.22], "O96": [2.71, 6.93, 10.21], "O100": [7.05, 7.58, 8.48], "O103": [9.81, 7.96, 9.39], "O106": [5.96, 8.16, 6.24], "O107": [10.17, 0.62, 8.58], "S112": [5.93, 8.65, 8.81]}}]}